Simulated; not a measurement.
{"formula": "C12H24MgO2", "space_group": "P-1", "property": "electric field gradients and quadrupole couplings", "method": {"name": "r²SCAN+rVV10", "program": "dft", "known_error": "In our tests on 74 crystals, 83 quadrupole couplings of various elements lay typically 10% from the measured ones, and within 25% four times in five, though small ones can be far off."}, "notes": ["The gradients are for atoms at rest. Vzz is the tensor's principal value of largest size. A coupling is the size of eQVzz/h, for the isotope's tabulated quadrupole moment Q (Stone, IAEA, INDC(NDS)-0833, 2021). A site's number counts its element's sites in the structure's order.", "Our tests had no ²H. Where water or a CH₃, NH₃ or NH₄ group turns, a measured coupling is an average, and can be far smaller.", "The remaining notes are on the crystal's structure and ground state.", "The gap in r²SCAN+rVV10 is typically 20 to 30% too narrow, by our tests."], "caution": "Some of these results are doubtful; see the notes after them.", "values": {"sites": {"Mg": {"Vzz_1e21_V_per_m2": -5.45, "asymmetry": 0.44, "Vzz_axis": "at 88° to its shortest bond (to O)", "isotope": "25Mg", "quadrupole_coupling_size_MHz": 26.2, "highest_NQR_line_MHz": 7.59}, "H1": {"Vzz_1e21_V_per_m2": 2.74, "asymmetry": 0.01, "isotope": "2H", "quadrupole_coupling_size_MHz": 0.19, "highest_NQR_line_MHz": 0.143}, "H2": {"Vzz_1e21_V_per_m2": 2.65, "asymmetry": 0.06, "isotope": "2H", "quadrupole_coupling_size_MHz": 0.183, "highest_NQR_line_MHz": 0.14}, "H3": {"Vzz_1e21_V_per_m2": 2.8, "asymmetry": 0.0, "isotope": "2H", "quadrupole_coupling_size_MHz": 0.193, "highest_NQR_line_MHz": 0.145}, "H4": {"Vzz_1e21_V_per_m2": 2.72, "asymmetry": 0.07, "isotope": "2H", "quadrupole_coupling_size_MHz": 0.188, "highest_NQR_line_MHz": 0.145}, "H5": {"Vzz_1e21_V_per_m2": 2.72, "asymmetry": 0.02, "isotope": "2H", "quadrupole_coupling_size_MHz": 0.188, "highest_NQR_line_MHz": 0.142}, "H6": {"Vzz_1e21_V_per_m2": 2.74, "asymmetry": 0.06, "isotope": "2H", "quadrupole_coupling_size_MHz": 0.189, "highest_NQR_line_MHz": 0.145}, "H7": {"Vzz_1e21_V_per_m2": 2.73, "asymmetry": 0.06, "isotope": "2H", "quadrupole_coupling_size_MHz": 0.189, "highest_NQR_line_MHz": 0.145}, "H8": {"Vzz_1e21_V_per_m2": 2.75, "asymmetry": 0.02, "isotope": "2H", "quadrupole_coupling_size_MHz": 0.19, "highest_NQR_line_MHz": 0.144}, "H9": {"Vzz_1e21_V_per_m2": 2.85, "asymmetry": 0.1, "isotope": "2H", "quadrupole_coupling_size_MHz": 0.197, "highest_NQR_line_MHz": 0.153}, "H10": {"Vzz_1e21_V_per_m2": 2.83, "asymmetry": 0.1, "isotope": "2H", "quadrupole_coupling_size_MHz": 0.196, "highest_NQR_line_MHz": 0.152}, "H11": {"Vzz_1e21_V_per_m2": 2.59, "asymmetry": 0.07, "isotope": "2H", "quadrupole_coupling_size_MHz": 0.179, "highest_NQR_line_MHz": 0.137}, "H12": {"Vzz_1e21_V_per_m2": 2.61, "asymmetry": 0.07, "isotope": "2H", "quadrupole_coupling_size_MHz": 0.181, "highest_NQR_line_MHz": 0.138}, "H13": {"Vzz_1e21_V_per_m2": 2.75, "asymmetry": 0.07, "isotope": "2H", "quadrupole_coupling_size_MHz": 0.19, "highest_NQR_line_MHz": 0.146}, "H14": {"Vzz_1e21_V_per_m2": 2.67, "asymmetry": 0.07, "isotope": "2H", "quadrupole_coupling_size_MHz": 0.185, "highest_NQR_line_MHz": 0.142}, "H15": {"Vzz_1e21_V_per_m2": 2.84, "asymmetry": 0.11, "isotope": "2H", "quadrupole_coupling_size_MHz": 0.196, "highest_NQR_line_MHz": 0.153}, "H16": {"Vzz_1e21_V_per_m2": 2.75, "asymmetry": 0.0, "isotope": "2H", "quadrupole_coupling_size_MHz": 0.19, "highest_NQR_line_MHz": 0.143}, "H17": {"Vzz_1e21_V_per_m2": 2.71, "asymmetry": 0.01, "isotope": "2H", "quadrupole_coupling_size_MHz": 0.187, "highest_NQR_line_MHz": 0.141}, "H18": {"Vzz_1e21_V_per_m2": 2.78, "asymmetry": 0.02, "isotope": "2H", "quadrupole_coupling_size_MHz": 0.192, "highest_NQR_line_MHz": 0.145}, "H19": {"Vzz_1e21_V_per_m2": 2.81, "asymmetry": 0.1, "isotope": "2H", "quadrupole_coupling_size_MHz": 0.194, "highest_NQR_line_MHz": 0.15}, "H20": {"Vzz_1e21_V_per_m2": 2.72, "asymmetry": 0.01, "isotope": "2H", "quadrupole_coupling_size_MHz": 0.188, "highest_NQR_line_MHz": 0.142}, "H21": {"Vzz_1e21_V_per_m2": 2.59, "asymmetry": 0.02, "isotope": "2H", "quadrupole_coupling_size_MHz": 0.179, "highest_NQR_line_MHz": 0.135}, "H22": {"Vzz_1e21_V_per_m2": 2.82, "asymmetry": 0.01, "isotope": "2H", "quadrupole_coupling_size_MHz": 0.195, "highest_NQR_line_MHz": 0.147}, "H23": {"Vzz_1e21_V_per_m2": 2.76, "asymmetry": 0.01, "isotope": "2H", "quadrupole_coupling_size_MHz": 0.191, "highest_NQR_line_MHz": 0.143}, "H24": {"Vzz_1e21_V_per_m2": 2.78, "asymmetry": 0.02, "isotope": "2H", "quadrupole_coupling_size_MHz": 0.192, "highest_NQR_line_MHz": 0.145}, "C1": {"Vzz_1e21_V_per_m2": 0.98, "asymmetry": 0.78}, "C2": {"Vzz_1e21_V_per_m2": 0.8, "asymmetry": 0.91}, "C3": {"Vzz_1e21_V_per_m2": 4.57, "asymmetry": 0.09}, "C4": {"Vzz_1e21_V_per_m2": 4.64, "asymmetry": 0.09}, "C5": {"Vzz_1e21_V_per_m2": 4.46, "asymmetry": 0.09}, "C6": {"Vzz_1e21_V_per_m2": 4.51, "asymmetry": 0.12}, "C7": {"Vzz_1e21_V_per_m2": -3.11, "asymmetry": 0.08}, "C8": {"Vzz_1e21_V_per_m2": -3.02, "asymmetry": 0.11}, "C9": {"Vzz_1e21_V_per_m2": 1.2, "asymmetry": 0.85}, "C10": {"Vzz_1e21_V_per_m2": 0.91, "asymmetry": 0.87}, "C11": {"Vzz_1e21_V_per_m2": 0.41, "asymmetry": 0.86}, "C12": {"Vzz_1e21_V_per_m2": -0.27, "asymmetry": 0.66}, "O1": {"Vzz_1e21_V_per_m2": -18.9, "asymmetry": 0.75, "isotope": "17O", "quadrupole_coupling_size_MHz": 11.7, "highest_NQR_line_MHz": 3.22}, "O2": {"Vzz_1e21_V_per_m2": -18.9, "asymmetry": 0.85, "isotope": "17O", "quadrupole_coupling_size_MHz": 11.7, "highest_NQR_line_MHz": 3.17}}}, "structure": {"cell": {"a": 7.225, "b": 7.734, "c": 11.6, "alpha": 86.19, "beta": 81.33, "gamma": 70.58}, "sites": [["Mg", "2i", 0.2162, 0.1607, 0.2326], ["H", "2i", 0.052, 0.571, 0.1449], ["H", "2i", -0.076, 0.9592, 0.3618], ["H", "2i", 0.0675, 0.3548, 0.6235], ["H", "2i", 0.0623, 0.9235, 0.0776], ["H", "2i", 0.1451, 0.2264, 0.8133], ["H", "2i", 0.137, 0.6109, 0.569], ["H", "2i", 0.136, 0.7007, 0.9055], ["H", "2i", 0.1895, 0.5609, 0.3261], ["H", "2i", 0.1811, 0.1942, 0.4641], ["H", "2i", 0.1737, 0.3251, 0.0128], ["H", "2i", 0.2825, 0.7506, 0.5903], ["H", "2i", 0.2661, 0.8257, 0.8092], ["H", "2i", 0.1581, 0.8535, 0.4112], ["H", "2i", 0.282, 0.7369, 0.0934], ["H", "2i", 0.3619, 0.2895, 0.4062], ["H", "2i", 0.312, -0.0024, 0.9578], ["H", "2i", 0.3921, 0.4189, 0.8553], ["H", "2i", 0.3497, 0.3541, 0.6696], ["H", "2i", 0.3975, 0.3182, 0.0541], ["H", "2i", 0.3883, 1.029, 0.6233], ["H", "2i", 0.4704, 0.1106, 0.8866], ["H", "2i", 0.5268, 0.4576, 0.6101], ["H", "2i", 0.4303, 0.8762, 0.4336], ["H", "2i", 0.537, 0.5577, 0.7982], ["C", "2i", 0.0118, 0.6999, 0.1906], ["C", "2i", 0.052, 0.6728, 0.3174], ["C", "2i", 0.0703, 0.8555, 0.3423], ["C", "2i", 0.1371, 0.8173, 0.1377], ["C", "2i", 0.2239, 0.6425, 0.6286], ["C", "2i", 0.222, 0.7021, 0.8199], ["C", "2i", 0.3144, 0.1696, 0.3986], ["C", "2i", 0.3005, 0.2341, 0.0534], ["C", "2i", 0.4007, 0.5289, 0.7931], ["C", "2i", 0.3881, 0.479, 0.6686], ["C", "2i", 0.4127, 0.07, 0.9746], ["C", "2i", 0.4736, -0.0013, 0.4383], ["O", "2i", 0.0932, 0.7092, 0.7345], ["O", "2i", 0.1719, 0.9066, 0.235]], "relaxed_in": "r²SCAN+rVV10", "starting_structure": "a measured one from the Crystallography Open Database"}, "ground_state": {"method": "r²SCAN+rVV10", "program": "dft", "energy_above_hull_meV_per_atom": 224, "magnetic_order": "none"}, "notes_on_the_results": {"notes": ["Where the asymmetry is near 1, Vzz's sign and axis say little.", "The remaining notes are on the crystal's structure and ground state.", "The crystal's relaxation moved far from the starting structure.", "Its volume ends 8% smaller than in the measured structure from which it began. The calculation leaves out thermal and zero-point expansion."]}, "run_times": {"this_property": ["r²SCAN+rVV10 single point with electric field gradients (78 atoms, 75 k-points): 28 s on 16 vCPUs (AMD EPYC)."]}}